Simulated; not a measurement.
{"formula": "HgOs2F11", "space_group": "C2/m", "property": "relaxed structure and formation energy", "method": {"name": "r²SCAN", "program": "dft", "known_error": "On oxides and halides in our tests, it missed measured formation enthalpies by 0.07 eV per atom and volumes by 1% on average. Its competing phases and elements may have used any of our builds. Put on one zero, their energies agreed within 0.13 meV per atom in nine of ten, but about one magnetic run in fifty ended in another state."}, "notes": ["The values with spin–orbit coupling rest on a further run, with no atom moved and the spins started along c. All the others leave it out.", "The hull is built from a list of measured and predicted phases of these elements, in the same method. Most of those were relaxed by a learned potential and then loosely by DFT, which in a few left the potential's cell as it was.", "In our tests the cohesive energies of 22 transition metals missed by 0.4 eV per atom on average, and a compound carries its elements' errors in proportion.", "A label such as Os1 counts that element's sites, in the structure's order.", "The formation energy is relative to solid Hg, hcp Os and F₂ molecules.", "Our list of phases has no other structure of this formula, so none was compared.", "Its gap is called direct or indirect in the zone of the magnetic cell, which is twice as large as the crystal's primitive cell and folds its bands.", "The magnetic orders were compared without spin–orbit coupling, which is strong on Os, and can change which is lowest.", "r²SCAN can choose the wrong magnetic order, or give one to a crystal that really has none."], "caution": "Some of these results are doubtful; see the notes after them.", "structure": {"cell": {"a": 13.115, "b": 10.727, "c": 9.168, "beta": 134.32}, "sites": [["Hg", "4g", 0, 0.2465, 0], ["Os", "4i", 0.1672, 0, 0.5294], ["Os", "4i", 0.3331, 0, 0.1954], ["F", "2c", 0, 0, 0.5], ["F", "2d", 0, 0.5, 0.5], ["F", "4i", 0.1792, 0, 0.919], ["F", "4i", 0.32, 0, 0.5578], ["F", "8j", 0.0744, 0.1258, 0.3298], ["F", "8j", 0.0758, 0.375, 0.8229], ["F", "8j", 0.245, 0.377, 0.2671], ["F", "8j", 0.2461, 0.1235, 0.2244]], "relaxed_in": "r²SCAN", "before_relaxation": {"source": "a calculated one from the Alexandria database", "space_group": "I4/mcm", "cell": {"a": 9.481, "c": 10.813}, "sites": [["Hg", "4a", 0, 0, 0.25], ["Os", "8h", 0.1531, 0.6531, 0], ["F", "4d", 0, 0.5, 0], ["F", "8h", 0.2914, 0.7914, 0], ["F", "32m", 0.0483, 0.2506, 0.375]]}}, "values": {"formation_energy_eV_per_atom": -1.83, "energy_above_hull_meV_per_atom": 32, "cohesive_energy_eV_per_atom": 3.71, "band_gap_eV": 0.79, "gap_is_direct": false, "least_direct_gap_eV": 0.88, "density_g_per_cm3": 5.69, "volume_Å3_per_atom": 16.48, "magnetic_order": "antiferromagnetic", "kind_of_order_is_decided_in_this_method": true, "net_moment_μB_per_formula_unit": 0.0, "formation_energy_with_spin_orbit_eV_per_atom": -1.827, "band_gap_with_spin_orbit_eV": 0.74, "dimensions_of_bonding": 3, "is_polar": false, "nearest_neighbours_Å": {"Os–F": 1.83, "Hg–F": 2.67}, "neighbours": {"Hg": "8 F at 2.67 to 2.79 Å", "Os1 and Os2": "6 F at 1.83 to 2.01 Å [OsF₆ octahedron, uneven bonds]", "F1 and F2": "2 Os at 2.01 Å (180° apart)", "F3 and F4": "1 Os at 1.83 Å", "F5, F6, F7 and F8": "1 Os at 1.88 Å and 1 Hg at 2.67 to 2.79 Å (Os–F–Hg 140 to 156°)"}, "lowest_mixture_of_other_formulas": [{"formula": "OsF5", "space_group": "P2_1/c", "share_of_atoms": 0.714, "formation_energy_eV_per_atom": -1.936, "structure_is_from": "the Materials Project"}, {"formula": "Hg2OsF6", "space_group": "Cmmm", "share_of_atoms": 0.214, "formation_energy_eV_per_atom": -1.699, "structure_is_from": "Alexandria"}, {"formula": "HgF2", "space_group": "Fm-3m", "share_of_atoms": 0.071, "formation_energy_eV_per_atom": -1.614, "structure_is_from": "the Materials Project"}], "energy_above_that_mixture_meV_per_atom": 32}, "notes_on_the_results": {"notes": ["DFT reaches this structure both by itself and after a learned potential has taken the relaxation's first steps. No distortion of lower symmetry was looked for, except any that an order of spins or orbitals brings, so the crystal may be unstable against one.", "The crystal's relaxation began in space group I4/mcm with 28 atoms in the primitive cell, and didn't keep that symmetry.", "Through its 8 F, Hg shares corners with 8 Os. Through its 6 F, each Os shares corners with 4 Hg and 1 Os (Os–F–Os 180°).", "Against the structure on which the magnetic orders were first compared, the lowest one's relaxation strains the crystal by up to 1.2% and shifts atoms by up to 0.40 Å.", "Without a U, the gap in r²SCAN of a compound with moments on an open d shell can be several times too narrow."]}, "run_times": {"relaxation_and_ground_state": ["The learned potential PET-MAD, first guess at the structure, which DFT may not use (28 atoms): 16 s on 4 vCPUs (AMD EPYC).", "r²SCAN single point, 8 runs (28 atoms): from 16 s (3×3×3 k-mesh, light settings) to 48 s (3×3×3 k-mesh, spin-polarised, light settings) on 4 vCPUs, summing to 4.2 min.", "r²SCAN single point, 8 runs (spin-polarised): from 10 s to 42 s (both of those: 56 atoms, 16 k-points, light settings) on 16 vCPUs, summing to 3.0 min.", "r²SCAN relaxation, 7 runs (spin-polarised): from 10 s (28 atoms, 96 k-points, 2 steps) to 84 s (28 atoms, 75 k-points, 8 steps) on 16 vCPUs, summing to 5.8 min.", "r²SCAN single point (28 atoms, 3×3×3 k-mesh, spin-polarised, light settings): 40 s on 4 vCPUs (Intel Xeon).", "r²SCAN single point with band energies, 3 runs (56 atoms, spin-polarised): from 36 s (16 k-points, bands at 10 k-points) to 1.9 min (48 k-points, bands at 42 k-points) on 16 vCPUs (Intel Xeon), summing to 4.0 min.", "r²SCAN+SOC single point with band energies (56 atoms, 16 k-points, bands at 10 k-points): 2.1 min on 16 vCPUs (Intel Xeon).", "Together these used 4.3 vCPU-hours."]}}